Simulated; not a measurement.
{"formula": "Nb2VSb", "space_group": "Ama2", "property": "magnetic ground state among collinear orders", "method": {"name": "r²SCAN", "program": "dft", "known_error": "On metals of V to Ni other than oxides and halides in our tests, it told rightly whether a magnet has a net moment or is an antiferromagnet in 82 of 96, made strong magnets' net moments 14% too large on average, and gave moments to 13 of 22 that have no magnetic order. Its competing phases and elements may have used any of our builds. Put on one zero, their energies agreed within 0.13 meV per atom in nine of ten, but about one magnetic run in fifty ended in another state."}, "notes": ["The moments are spins alone, and a site's is that within a sphere whose radius is about 0.4 of its atom's shortest bond.", "A label such as Nb2 counts that element's sites, in the structure's order.", "The values with spin–orbit coupling rest on a further run, with no atom moved and the spins started along c. All the others leave it out.", "Plain r²SCAN's moments in the antiferromagnetic metals that we tested were about right where the measured ones are large, but 1 to 2 μB too high where those are about 2 μB or less. Plain r²SCAN also gives moments, small or large, to many metals that have no magnetic order."], "caution": "Some of these results are doubtful; see the notes after them.", "values": {"magnetic_order": "antiferromagnetic", "kind_of_order_is_decided_in_this_method": false, "net_moment_μB_per_formula_unit": 0.0, "site_moments_μB": {"Nb2": [0.03, -0.03], "V": [0.38, -0.38]}, "with_spin_orbit": {"sizes_of_spin_moments_μB": {"V": 0.13}}, "without_it_on_the_same_k_points": {"sizes_of_spin_moments_μB": {"V": 0.16}}, "list_of_orders": [{"order": "the ground state's order (spins opposed in all of the V–V pairs at 3.21 Å)", "energy_meV_per_magnetic_atom": -0.6}, {"order": "no moments", "energy_meV_per_magnetic_atom": 0}]}, "structure": {"cell": {"a": 5.205, "b": 7.274, "c": 7.311}, "sites": [["Nb", "4a", 0, 0, 0], ["Nb", "4b", 0.25, 0.1236, 0.3702], ["V", "4b", 0.25, 0.3714, 0.1196], ["Sb", "4b", 0.25, 0.2413, 0.7458]], "relaxed_in": "r²SCAN", "starting_structure": "a calculated one from the Open Quantum Materials Database"}, "ground_state": {"method": "r²SCAN", "program": "dft", "energy_above_hull_meV_per_atom": 46}, "notes_on_the_results": {"notes": ["By their coarse meshes of k-points, the list's energies can be several meV off.", "The magnetic order is undecided, since the lowest states are too close to rank with confidence. The values are for one of them. Spins are opposed in all of the V–V pairs at 3.21 Å. The spins form alternating (100) layers, 2.6 Å apart. Only some starts reach its moments, and DFT often gives such a metal moments that the real one lacks, so this one's may not be real.", "This is the lowest state found from 11 collinear starts. The list's distances and energies, per V, are from rougher runs with fewer k-points, on the structure relaxed from parallel spins. With the full k-points, and relaxed only where that promised a gain, this state lies 0.6 meV per V below the state without moments. Relaxing this order promised next to no gain, so its structure is the one to which the parallel start relaxed."]}}